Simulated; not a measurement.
{"series": "Responses to fields and strains: ZrO2 with 2 X on cation sites and 1 anion vacancy, in a cell of 32 formula units, as a (001) film at +3% strain", "what_changes": "the element X", "about": "These values are gathered from the members' own records, and the series may have further members that aren't given here. A pair of members is compared in the methods that have both. The methods disagree on it if two put it in opposite orders, each by more than any stated margin, and it's otherwise too close to tell if one is within that margin. Signs are counted likewise. A percentage is null where the mean size is within the margin. Agreement between methods doesn't show that they're right.", "quantities": [{"quantity": "the polar phase's static permittivity normal to the film", "methods_and_checks": ["DFT, for one domain at 0 K, from structures that the learned potential PET-MAD proposed. Each functional has its own relaxations. Against measurements, the static permittivity of stress-free cells in r²SCAN+rVV10 had errors of −31 to +145% (8 values) in HfO2 and its alloys and −11 to +27% (6 values) in ZrO2 and its alloys."], "members": [{"member": "Al", "note": "No value in r²SCAN+rVV10. It relaxed to a structure nearer to the monoclinic phase."}, {"member": "Y", "r²SCAN+rVV10": 31.7, "PBEsol": 32.6, "LDA": 29.4}, {"member": "La", "r²SCAN+rVV10": 32.9, "PBEsol": 34.1, "LDA": 30.5}, {"member": "Gd", "r²SCAN+rVV10": 33.7, "r²SCAN": 35.6, "PBEsol": 33.6, "LDA": 30.7}, {"member": "Ga", "note": "In r²SCAN+rVV10 and PBEsol the polar cell lies 25 to 27% of the way from the pure phase to the tetragonal phase, so its piezoelectric constants can be far from an undistorted one's.", "r²SCAN+rVV10": 35.8, "PBEsol": 35.9, "LDA": 33.4}, {"member": "Sc", "r²SCAN+rVV10": 30.3, "r²SCAN": 32.0, "PBEsol": 31.4, "LDA": 28.5}], "agreement": {"margin": 0.3, "all methods": {"on_each_member's_sign": {"agree": 5, "disagree": 0}, "on_each_pair's_order": {"agree": 9, "disagree": 1}}, "PBEsol against r²SCAN+rVV10": {"on_each_member's_sign": {"agree": 5, "disagree": 0}, "on_each_pair's_order": {"agree": 9, "disagree": 1}, "mean_difference": 0.64, "mean_absolute_difference_as_percent_of_the_mean_size": 2.1, "mean_absolute_difference_in_changes_between_members_as_percent_of_their_mean_size": 27.7}, "LDA against r²SCAN+rVV10": {"on_each_member's_sign": {"agree": 5, "disagree": 0}, "on_each_pair's_order": {"agree": 9, "disagree": 0, "too_close_to_tell": 1}, "mean_difference": -2.38, "mean_absolute_difference_as_percent_of_the_mean_size": 7.2, "mean_absolute_difference_in_changes_between_members_as_percent_of_their_mean_size": 19.2}, "r²SCAN against r²SCAN+rVV10": {"on_each_member's_sign": {"agree": 2, "disagree": 0}, "on_each_pair's_order": {"agree": 1, "disagree": 0}, "mean_difference": 1.8, "mean_absolute_difference_as_percent_of_the_mean_size": 5.6, "mean_absolute_difference_in_changes_between_members_as_percent_of_their_mean_size": 5.9}}}, {"quantity": "the polar phase's e33, in C/m²", "methods_and_checks": ["DFT, for one domain at 0 K, from structures that the learned potential PET-MAD proposed. Each functional has its own relaxations. Signs are for an axis along the polarisation, as counted from the fluorite structure. This quantity wasn't checked against measurements in HfO2 or ZrO2."], "members": [{"member": "Al", "note": "No value in r²SCAN+rVV10. It relaxed to a structure nearer to the monoclinic phase."}, {"member": "Y", "r²SCAN+rVV10": -2.42, "PBEsol": -2.35, "LDA": -2.41}, {"member": "La", "r²SCAN+rVV10": -2.58, "PBEsol": -2.53, "LDA": -2.54}, {"member": "Gd", "r²SCAN+rVV10": -2.22, "r²SCAN": -2.15, "PBEsol": -2.16, "LDA": -2.27}, {"member": "Ga", "note": "In r²SCAN+rVV10 and PBEsol the polar cell lies 25 to 27% of the way from the pure phase to the tetragonal phase, so its piezoelectric constants can be far from an undistorted one's.", "r²SCAN+rVV10": -2.15, "PBEsol": -2.15, "LDA": -2.19}, {"member": "Sc", "r²SCAN+rVV10": -2.36, "r²SCAN": -2.39, "PBEsol": -2.34, "LDA": -2.41}], "agreement": {"margin": 0.015, "all methods": {"on_each_member's_sign": {"agree": 5, "disagree": 0}, "on_each_pair's_order": {"agree": 8, "disagree": 0, "too_close_to_tell": 2}}, "PBEsol against r²SCAN+rVV10": {"on_each_member's_sign": {"agree": 5, "disagree": 0}, "on_each_pair's_order": {"agree": 8, "disagree": 0, "too_close_to_tell": 2}, "mean_difference": 0.04, "mean_absolute_difference_as_percent_of_the_mean_size": 1.7, "mean_absolute_difference_in_changes_between_members_as_percent_of_their_mean_size": 17.0}, "LDA against r²SCAN+rVV10": {"on_each_member's_sign": {"agree": 5, "disagree": 0}, "on_each_pair's_order": {"agree": 9, "disagree": 0, "too_close_to_tell": 1}, "mean_difference": -0.018, "mean_absolute_difference_as_percent_of_the_mean_size": 1.6, "mean_absolute_difference_in_changes_between_members_as_percent_of_their_mean_size": 22.6}, "r²SCAN against r²SCAN+rVV10": {"on_each_member's_sign": {"agree": 2, "disagree": 0}, "on_each_pair's_order": {"agree": 1, "disagree": 0}, "mean_difference": 0.02, "mean_absolute_difference_as_percent_of_the_mean_size": 2.2, "mean_absolute_difference_in_changes_between_members_as_percent_of_their_mean_size": 71.4}}}, {"quantity": "the polar phase's d33 with its plane clamped, in pm/V", "methods_and_checks": ["DFT, for one domain at 0 K, from structures that the learned potential PET-MAD proposed. Each functional has its own relaxations. Signs are for an axis along the polarisation, as counted from the fluorite structure. This quantity wasn't checked against measurements in HfO2 or ZrO2."], "members": [{"member": "Al", "note": "No value in r²SCAN+rVV10. It relaxed to a structure nearer to the monoclinic phase."}, {"member": "Y", "note": "Its own record lists a doubt. The polar phase's softest strain has a modulus of 35 GPa in r²SCAN+rVV10, 32 GPa in PBEsol and 52 GPa in LDA, so the constants d that involve it are uncertain.", "r²SCAN+rVV10": -7.89, "PBEsol": -7.99, "LDA": -7.64}, {"member": "La", "note": "Its own record lists a doubt. The polar phase's softest strain has a modulus of 30 GPa in r²SCAN+rVV10, 25 GPa in PBEsol and 48 GPa in LDA, so the constants d that involve it are uncertain.", "r²SCAN+rVV10": -8.81, "PBEsol": -9.06, "LDA": -8.49}, {"member": "Gd", "note": "Its own record lists a doubt. The polar phase's softest strain has a modulus of 40 GPa in r²SCAN+rVV10, 21 GPa in r²SCAN, 38 GPa in PBEsol and 56 GPa in LDA, so the constants d that involve it are uncertain.", "r²SCAN+rVV10": -6.81, "r²SCAN": -7.2, "PBEsol": -6.94, "LDA": -7.02}, {"member": "Ga", "note": "In r²SCAN+rVV10 and PBEsol the polar cell lies 25 to 27% of the way from the pure phase to the tetragonal phase, so its piezoelectric constants can be far from an undistorted one's. The polar phase's softest strain has a modulus of 15 GPa in r²SCAN+rVV10, 13 GPa in PBEsol and 34 GPa in LDA, so the constants d that involve it are uncertain.", "r²SCAN+rVV10": -6.59, "PBEsol": -6.84, "LDA": -6.74}, {"member": "Sc", "note": "Its own record lists a doubt. The polar phase's softest strain has a modulus of 42 GPa in r²SCAN+rVV10, 25 GPa in r²SCAN, 39 GPa in PBEsol and 57 GPa in LDA, so the constants d that involve it are uncertain.", "r²SCAN+rVV10": -7.26, "r²SCAN": -7.43, "PBEsol": -7.48, "LDA": -7.47}], "agreement": {"margin": 0.05, "all methods": {"on_each_member's_sign": {"agree": 5, "disagree": 0}, "on_each_pair's_order": {"agree": 10, "disagree": 0}}, "PBEsol against r²SCAN+rVV10": {"on_each_member's_sign": {"agree": 5, "disagree": 0}, "on_each_pair's_order": {"agree": 10, "disagree": 0}, "mean_difference": -0.19, "mean_absolute_difference_as_percent_of_the_mean_size": 2.5, "mean_absolute_difference_in_changes_between_members_as_percent_of_their_mean_size": 7.6}, "LDA against r²SCAN+rVV10": {"on_each_member's_sign": {"agree": 5, "disagree": 0}, "on_each_pair's_order": {"agree": 10, "disagree": 0}, "mean_difference": 0.0, "mean_absolute_difference_as_percent_of_the_mean_size": 3.1, "mean_absolute_difference_in_changes_between_members_as_percent_of_their_mean_size": 27.5}, "r²SCAN against r²SCAN+rVV10": {"on_each_member's_sign": {"agree": 2, "disagree": 0}, "on_each_pair's_order": {"agree": 1, "disagree": 0}, "mean_difference": -0.28, "mean_absolute_difference_as_percent_of_the_mean_size": 4.0, "mean_absolute_difference_in_changes_between_members_as_percent_of_their_mean_size": 48.9}}}, {"quantity": "the monoclinic phase's static permittivity normal to the film, with its long axis (when stress-free) in the film's plane and its twofold axis in the film's plane", "methods_and_checks": ["DFT, for one domain at 0 K, from structures that the learned potential PET-MAD proposed. Each functional has its own relaxations. Against measurements, the static permittivity of stress-free cells in r²SCAN+rVV10 had errors of −31 to +145% (8 values) in HfO2 and its alloys and −11 to +27% (6 values) in ZrO2 and its alloys."], "members": [{"member": "Al", "r²SCAN+rVV10": 21.2, "r²SCAN": 21.4, "PBEsol": 22.2, "LDA": 21.1}, {"member": "Y", "r²SCAN+rVV10": 21.4, "r²SCAN": 21.9, "PBEsol": 22.4, "LDA": 21.2}, {"member": "La", "r²SCAN+rVV10": 23.5, "r²SCAN": 23.8, "PBEsol": 24.2, "LDA": 22.9}, {"member": "Gd", "r²SCAN+rVV10": 21.6, "r²SCAN": 22.1, "PBEsol": 22.6, "LDA": 21.3}, {"member": "Ga", "r²SCAN+rVV10": 21.6, "r²SCAN": 21.9, "PBEsol": 22.5, "LDA": 21.4}, {"member": "Sc", "r²SCAN+rVV10": 21.4, "r²SCAN": 21.9, "PBEsol": 22.5, "LDA": 21.2}], "agreement": {"margin": 0.2, "all methods": {"on_each_member's_sign": {"agree": 6, "disagree": 0}, "on_each_pair's_order": {"agree": 6, "disagree": 0, "too_close_to_tell": 9}}, "r²SCAN against r²SCAN+rVV10": {"on_each_member's_sign": {"agree": 6, "disagree": 0}, "on_each_pair's_order": {"agree": 7, "disagree": 0, "too_close_to_tell": 8}, "mean_difference": 0.383, "mean_absolute_difference_as_percent_of_the_mean_size": 1.8, "mean_absolute_difference_in_changes_between_members_as_percent_of_their_mean_size": 18.7}, "PBEsol against r²SCAN+rVV10": {"on_each_member's_sign": {"agree": 6, "disagree": 0}, "on_each_pair's_order": {"agree": 7, "disagree": 0, "too_close_to_tell": 8}, "mean_difference": 0.95, "mean_absolute_difference_as_percent_of_the_mean_size": 4.4, "mean_absolute_difference_in_changes_between_members_as_percent_of_their_mean_size": 18.7}, "LDA against r²SCAN+rVV10": {"on_each_member's_sign": {"agree": 6, "disagree": 0}, "on_each_pair's_order": {"agree": 6, "disagree": 0, "too_close_to_tell": 9}, "mean_difference": -0.267, "mean_absolute_difference_as_percent_of_the_mean_size": 1.2, "mean_absolute_difference_in_changes_between_members_as_percent_of_their_mean_size": 22.8}}}]}